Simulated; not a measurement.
{"fragment": "I", "formula": "I", "covered_by": "CO*, 4 in the cell, or 3.0 a nm²", "face": "Mo₃Si(110)", "about": "Part of a network of reactions for the thermal atomic layer deposition of Mo3Si on itself. The slab was cut from the crystal at rev-vdW-DF2's lattice (a = 4.891 Å), and is 6.7 Å thick, with its lowest 44% of atoms held and Si outermost. In rev-vdW-DF2 it had the lowest surface energy of 15 endings of 5 low-index faces that aren't polar, each in its smallest cell, at chemical potentials midway between those of the film's equilibria with its two neighbouring solids. In rev-vdW-DF2's tests of this slab with Cl, CO and an adatom, a finer k-mesh than the energies' moved an energy of adsorption by up to 0.008 eV (0.5%), a wider cell (where the site was the same) by 0.005 eV (0.3%), and more held layers by 0.05 eV (3.1%), where the percentages are of those energies' mean size.", "method": "Plane-wave PAW DFT in our DFT code. rev-vdW-DF2 made the structures and vibrations, from starts that learned potentials proposed, and r²SCAN+rVV10, optB88-vdW and RPBE are single points on those structures. optB88-vdW is close kin to rev-vdW-DF2, so their agreement shows little. RPBE has no dispersion, so it binds large fragments too weakly, to the slab and to each other. A star marks what is adsorbed. Energies are electronic, with no zero-point energy unless they say so. PET-MAD ran with D3 dispersion. The slab is Mo48Si24, with its lowest 32 atoms held, in a cell of 1.35 nm² by 22.5 Å, with a dipole correction. Its k-mesh is 2×2 shifted for structures and 3×3 shifted for energies, which are extrapolated from a Gaussian smearing of 0.2 eV. Each energy had a search for lower electronic states. rev-vdW-DF2's also tested for a magnet, and the other methods have spin only where it found one. In a bond or a structure the slab's atoms are marked (s) and the layer's (l), and z is from the slab's highest atom under the layer alone. Atoms count as bonded within 1.22 times the sum of their covalent radii plus 0.1 Å, and hollows of different stacking aren't told apart. Wavenumbers are with the slab held still, so by the reduced mass the stretch of a bond to one of its atoms is too low, by up to about half where that atom is much the lighter. The layer is held still too, so the stretch of a heavy atom's bond to one of its light atoms can be several times too low. The layer's copies are spectators, and whatever the equation names is added to them. Every structure has that same count, which stay whole on the slab but are arranged anew, and its energy is taken against the layer alone, as its own search arranged it, which needn't be the lowest way. What is added can squeeze the spectators into the rest of a small cell, which can cost more than on a wide face at this coverage. Only a metal atom that is added, bare or in a complex, may bond to spectators, and not if one of its ligands is their like. Any other bond to one counts as another species, and so as another step. Whether such a layer would form, or last at a process's temperature, isn't tested here.", "the_layer_alone_in_rev-vdW-DF2": {"copies_by_their_bonds": {"C to 1 Mo": 4}}, "known_errors": ["Against 9 binding energies of H, O and small molecules on Ru, Rh and Ir, derived from measurements, the mean absolute error was 0.33 eV (29% of the mean size) in rev-vdW-DF2, 0.49 (43%) in r²SCAN+rVV10, 0.33 (29%) in optB88-vdW and 0.29 (25%) in RPBE. In rev-vdW-DF2, all of them were too strong. RPBE's error is mostly that of NH₃ and two alkanes, which it binds too weakly or not at all. In rev-vdW-DF2, 7 differences between them of over 0.2 eV (0.61 on average) were 25% off, and 100% had the right sign. So rev-vdW-DF2 missed our pass mark (0.2 eV and 25%, with differences under 50% off and 85% right in sign). Trends between faces are barely tested. No measured case had a halogen, a precursor or a large ligand, or was on Mo or a compound.", "That check is of clean faces. Among spectators only two values were checked, water's binding among O on Ru and CO's barrier to burning among O on Rh (with 0.44 of a layer, against the measured 0.5), and the mean absolute error was 0.18 eV (20% of the mean size) in rev-vdW-DF2, 0.33 (37%) in r²SCAN+rVV10, 0.18 (21%) in optB88-vdW and 0.27 (30%) in RPBE. These are too few for a pass.", "A lower arrangement may exist. A fragment that is no step's reactant has seldom had such a start.", "Of 161 random states and tops on covered faces, a search twice as long from another seed found one lower by over 0.1 eV for 29 (18%), by 1.12 eV at most, and only a higher one for 25. It found one for 1 of the 2 that had none.", "In 14 random cases with no spin in the narrower cells, VASP's r²SCAN+rVV10 gave the saddles' heights over their two ends within 0.008 eV of this program's on average (1.0% of their mean size), and 0.04 eV at worst."], "search": "The learned potential PET-MAD relaxed 64 starts, and then 32 changes to the lowest. Another learned potential relaxed the lowest again. DFT relaxed 5 of the proposed structures.", "reaction": "I(g) → I*", "its_energy_eV": {"covered": {"rev-vdW-DF2": -2.63, "r²SCAN+rVV10": -2.63, "optB88-vdW": -2.62, "RPBE": -2.04, "range": "0.59 eV, 24% of their mean size (0.01 eV without RPBE)", "signs": "agree"}, "clean": {"rev-vdW-DF2": -2.56, "r²SCAN+rVV10": -2.55, "optB88-vdW": -2.55, "RPBE": -2.02}}, "rise_from_the_clean_face_eV": {"rev-vdW-DF2": -0.07, "r²SCAN+rVV10": -0.08, "optB88-vdW": -0.07, "RPBE": -0.01, "range": "0.07 eV, of values near zero (0.01 eV without RPBE)", "signs": "too near zero to tell"}, "in_rev-vdW-DF2": {"bonded": "I to 1 Mo and 1 Si", "bonded_on_the_clean_face": "I to 1 Mo and 1 Si", "bonds_to_the_slab_Å": {"I1–Si(s)": [2.69], "I1–Mo(s)": [2.93]}, "bader_charge_e": -0.34, "work_function_eV": {"the_layer_alone": 5.27, "with_it": 5.29}, "wavenumbers_cm-1": "39 51 109", "to_the_nearest_spectators_Å": ["I1–C(l) 4.14", "I1–C(l) 4.48", "I1–C(l) 5.79"], "structure_Å": "I1 0.00 0.00 2.18; Mo(s) 1.06 0.03 -0.55; Si(s) -1.32 0.97 0.04; C(l) 4.09 0.33 1.60; C(l) -3.69 -2.46 1.58; C(l) 5.06 -2.76 1.58"}, "run_times": ["a search for a fragment's layers with the learned potential PET-MAD (112 atoms): 2,717 s on 16 vCPUs (AMD EPYC).", "anneals by molecular dynamics, and relaxations with a learned potential, and not DFT (80 atoms): 145 s on one shared H100.", "relaxations with a learned potential, and not DFT, 2 runs (80 to 81 atoms): 2 s each on one shared H100.", "rev-vdW-DF2 relaxation of a slab in our DFT code, 9 runs (80 to 81 atoms): 57 to 258 s each on 16 vCPUs (AMD EPYC, Intel Xeon).", "rev-vdW-DF2 single point on a slab in our DFT code, with a search for lower electronic states, 4 runs (80 to 81 atoms): 21 to 940 s each on 16 vCPUs (AMD EPYC, Intel Xeon).", "a search for a fragment's poses with the learned potential PET-MAD (73 atoms): 72 s on 16 vCPUs (AMD EPYC).", "a search for a fragment's poses among spectators with the learned potential PET-MAD (81 atoms): 221 s on 16 vCPUs (Intel Xeon).", "r²SCAN+rVV10 single point on a slab in our DFT code, with a search for lower electronic states, 2 runs (80 to 81 atoms): 130 to 187 s each on 16 vCPUs (AMD EPYC).", "optB88-vdW single point on a slab in our DFT code, with a search for lower electronic states, 2 runs (80 to 81 atoms): 62 to 100 s each on 16 vCPUs (AMD EPYC, Intel Xeon).", "RPBE single point on a slab in our DFT code, with a search for lower electronic states, 2 runs (80 to 81 atoms): 47 to 64 s each on 16 vCPUs (AMD EPYC).", "rev-vdW-DF2 force constants of an adsorbate by finite differences in our DFT code (81 atoms): 184 s on 16 vCPUs (AMD EPYC)."]}